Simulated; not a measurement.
{"formula": "CuAlS2", "space_group": "I-42d", "property": "relaxed structure and ground state", "method": {"name": "rev-vdW-DF2", "program": "VASP 6.6.1", "in_general": "The crystal is relaxed with density functional theory in VASP, a plane-wave PAW code, using rev-vdW-DF2, a nonlocal van der Waals functional, with spin. DFT starts from a learned potential's guess (PET-MAD or PET-OMat) where that lies near the starting structure, and from the starting structure too where the guess goes far. A few collinear magnetic orders are tried wherever a moment survives, and the relaxation keeps the starting symmetry unless such an order lowers it. All this is at 0 K, for perfectly ordered crystals, without zero-point energy, spin–orbit coupling or a Hubbard U. VASP gives the energies, forces and stresses, and our own optimiser moves the atoms and the cell, with the stress corrected for the finite cutoff."}, "values": {"volume_Å3_per_atom": 18.54, "density_g_per_cm3": 3.46, "formation_energy_eV_per_atom": -0.889, "band_gap_eV": 1.73, "least_direct_gap_eV": 1.73, "magnetic_order": "none"}, "structure": {"cell": {"a": 5.311, "c": 10.514}, "sites": [["Cu", "4a", 0, 0, 0], ["Al", "4b", 0, 0, 0.5], ["S", "8d", 0.256, 0.25, 0.125]], "relaxed_in": "rev-vdW-DF2", "starting_structure": "a measured one from the Crystallography Open Database", "before_relaxation": {"space_group": "I-42d", "cell": {"a": 5.334, "c": 10.444}, "sites": [["Cu", "4a", 0, 0, 0], ["Al", "4b", 0, 0, 0.5], ["S", "8d", 0.268, 0.25, 0.125]]}}, "measured": ["Measured at an unlisted temperature: a = 5.334 Å and c = 10.444 Å (Brandt et al., Solid State Communications, 1973; COD 9009930). The relaxed volume is 0.2% smaller. In the measured cell, the relaxed fractional coordinates put every atom within 0.07 Å of its measured place."], "notes_on_the_results": {"notes": ["Relaxed CuAlS₂: space group I-42d, 8 atoms in the primitive cell, 18.54 Å³ per atom, 3.46 g/cm³", "Neighbours: Cu has 4 S at 2.31 Å [CuS₄ tetrahedron]. Al has 4 S at 2.27 Å [AlS₄ tetrahedron]. S has 2 Al at 2.27 Å and 2 Cu at 2.31 Å. The shortest Cu–Cu distance is 3.74 Å, Cu–Al 3.74 Å and Al–Al 3.74 Å.", "Formation energy: −0.889 eV per atom, from fcc Cu (space group Fm-3m), fcc Al (space group Fm-3m) and orthorhombic S₈ (space group Fddd).", "Magnetism: no moments survive from a start with parallel spins.", "Band gap (rev-vdW-DF2): 1.73 eV, direct, at Γ."]}, "run_times": {"this_calculation": ["VASP, rev-vdW-DF2 single point, 2 runs (8 atoms): 23 s (32 k-points, spin-polarised, light settings) and 31 s (147 k-points) on 16 vCPUs (AMD EPYC).", "The learned potential PET-OMat, finite-difference Hessian to precondition DFT's relaxation (8 atoms): 9 s on 4 vCPUs (AMD EPYC).", "VASP, rev-vdW-DF2 relaxation (8 atoms, 32 k-points, 3 steps): 49 s on 16 vCPUs (Intel Xeon).", "VASP, rev-vdW-DF2 single point with band energies (8 atoms, 75 k-points, bands at 64 k-points): 61 s on 16 vCPUs (AMD EPYC).", "Together these used 44 vCPU-minutes."]}}